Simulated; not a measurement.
{"material": "amorphous SiO₂/largely crystalline HfO₂ with an oxide layer of 75% Ho and 25% U", "family": "dipole layers between amorphous silica and largely crystalline hafnia", "design": {"dopant": "U", "codopant": "Ho", "share": 75}, "added_cations_1e14_per_cm2": {"Ho": 5.44, "U": 1.81}, "method": "Learned potentials made this structure. NEP89 quenched the two films, and PET-MAD relaxed them, and then, with every mass set to 25 u, melted the middle of the stack at 5000 K, held it at 3200 K for 4.5 ps, cooled it to 1400 K in 9 ps and then to 100 K, and relaxed it. r²SCAN in our DFT code at 500 eV (PAW, Γ point, dipole correction) then relaxed it for up to 12 steps, towards 0.12 eV/Å. Atoms tagged 0 stayed where the potentials put them, and those tagged 2 moved as one body. The undoped stacks' and crystalline oxides' values were calculated beforehand in our DFT code, with the same PAW files. A threshold shift is the vacuum step of a blank, which is the same stack with a layer of HfO₂, less this stack's. The learned potential is poor for open 4f shells, so it melted Y in place of Ho, and only the DFT relaxation tells the two apart. There Ho is trivalent, with its 4f electrons held in the core, so their levels are left out of the gap.", "check_against_measurements": "This method missed its check: for six elements, differences between mean shifts were 0.32 V off, where 0.25 was allowed and predicting no change gives 0.44. That supports a large change's direction, and not its size. The other quantities are unchecked. No measured shift was compared for Ho. No measured shift was compared for U.", "limits": "There is no silicon channel, gate metal or fixed charge, and the layer was put at the interface by hand. The potentials have no explicit long-range electrostatics. PET-MAD's energies favour large dipoles more than r²SCAN's do, so it probably exaggerates differences between layers. The slab's free faces can set its gap. The melt's height is fixed by an assumed volume for each oxide, which the added thickness mostly repeats.", "note": "This is one small glass. Its step scatters from glass to glass by 0.6 to 1.2 V, depending on the layer, so only the mean of many is a prediction. A state's shares are as our DFT code divides it among the atoms, and another division would give other shares.", "caution": "Some of these results are doubtful; see the notes after them.", "zero_of_the_shifts": "The blank only adds HfO₂ to HfO₂, which should shift nothing, yet its vacuum step lies 0.26 ± 0.05 V from that of the stack with no layer, for an unknown cause. So the zero of these shifts is unsure by about that much, and those from the blank were mostly more negative than the measured ones. This layer's mean shift is negative from the blank and positive from the stack with no layer, so the calculation doesn't show which way it moves a threshold.", "threshold_shift_of_all_cells_V": {"mean": -0.225, "standard_error": 0.073, "cells": 126, "mean_from_the_stack_with_no_layer": 0.042}, "r2SCAN": {"vacuum_step_hafnia_less_silica_eV": -1.844, "slab_gap_eV": 1.489, "highest_filled_state_shares": {"Si": 0.01, "O": 0.95, "Hf": 0.04, "Ho": 0.01, "U": 0.0}, "lowest_empty_state_shares": {"Si": 0.0, "O": 0.09, "Hf": 0.0, "Ho": 0.0, "U": 0.91}, "threshold_shift_V": 0.993, "largest_force_left_eV_per_angstrom": 0.05, "dopants": {"Ho": {"effective_coordination_number": 4.88, "oxygen_bond_angstrom": 2.242, "share_of_its_oxygens_on_Si": 0.44, "share_of_its_oxygens_on_Hf": 0.56}, "U": {"effective_coordination_number": 4.52, "oxygen_bond_angstrom": 2.024, "share_of_its_oxygens_on_Si": 0.44, "share_of_its_oxygens_on_Hf": 0.0}}, "Si_O_Si_bridges": 38, "oxygens_on_one_Si": 20, "O_O_bonds": 0}, "structure_from_the_learned_potentials": {"cell_angstrom": [10.5, 10.5, 30.0], "elements": "Si O Si O O O O O O Si O O O O Si Si O Si O Si O O O O Si O Si Si O O Si O O Si Si Si O O O Si O Si O O O Si Si Si Si O O O O O O O O O O O Si Si O O Si O O Si O O O O O O O Hf Hf O O Hf O O O Hf O O Hf O Hf O O Hf O Hf O O Hf Hf O O Hf O O Hf O O O O Hf Hf Hf O O O O O Hf O Hf O O O O O O O O Hf Hf O O O Hf Hf Hf O O O O O O Hf Hf O O O Ho O Ho Ho O O U U O Ho O O O O Ho O O O Ho O O", "tags": "00010100001101010001111001111001111101100101001000011001000111011110001111212111112121212121211111221211212122221112212222211211122122121222122211111111111111111111111", "positions_angstrom": [[9.522, 5.212, 6.663], [1.116, 10.161, 7.873], [8.882, 2.516, 6.656], [10.328, 0.705, 12.612], [2.77, 6.05, 5.83], [5.044, 0.158, 12.616], [8.828, 3.955, 5.879], [6.67, 3.954, 9.229], [2.35, 8.626, 5.948], [1.227, 9.735, 6.284], [9.598, 7.027, 15.86], [8.678, 5.706, 12.799], [7.623, 1.512, 6.389], [4.1, 8.323, 10.238], [9.323, 7.994, 6.602], [3.466, 4.43, 9.371], [2.025, 3.406, 5.568], [4.542, 7.228, 9.113], [2.175, 1.933, 7.619], [10.292, 1.572, 11.246], [8.778, 1.364, 10.659], [0.709, 1.476, 9.904], [0.266, 3.03, 11.788], [5.944, 7.46, 8.295], [6.15, 8.318, 6.915], [6.005, 8.271, 12.749], [8.28, 7.925, 15.662], [10.31, 8.132, 9.64], [2.824, 0.064, 9.578], [8.635, 5.38, 8.03], [1.447, 2.0, 6.161], [7.076, 9.816, 10.831], [6.183, 2.318, 11.241], [1.568, 4.788, 19.927], [9.448, 5.715, 11.421], [1.376, 4.17, 11.646], [1.71, 0.561, 5.44], [4.258, 3.084, 9.67], [2.999, 4.368, 19.284], [3.375, 7.465, 6.399], [9.518, 6.581, 5.82], [4.051, 3.772, 16.025], [7.717, 8.217, 6.495], [4.375, 5.739, 9.736], [3.365, 7.484, 8.024], [2.111, 4.739, 6.544], [2.636, 9.125, 10.354], [8.258, 4.146, 9.006], [6.875, 0.624, 7.555], [3.033, 4.495, 7.84], [9.944, 7.774, 8.109], [0.307, 4.328, 19.016], [0.558, 5.566, 11.914], [5.924, 9.937, 7.007], [8.842, 2.826, 8.254], [9.684, 9.534, 10.147], [4.935, 7.755, 5.943], [0.576, 4.932, 7.042], [10.242, 9.147, 5.914], [1.413, 8.168, 9.797], [8.348, 10.423, 10.017], [5.815, 2.651, 9.735], [5.98, 1.523, 8.547], [9.518, 7.066, 10.563], [6.402, 9.812, 12.327], [8.99, 4.507, 10.416], [7.388, 0.19, 13.299], [1.67, 0.915, 8.771], [10.326, 1.927, 6.284], [8.086, 10.448, 8.4], [2.107, 4.309, 10.239], [2.276, 9.354, 11.88], [2.634, 3.008, 16.48], [1.509, 3.611, 21.044], [1.563, 4.68, 24.555], [9.145, 0.801, 14.187], [8.568, 6.125, 23.025], [9.003, 4.218, 16.977], [8.644, 1.287, 20.942], [1.583, 10.41, 19.22], [8.502, 3.64, 19.961], [1.441, 8.782, 20.616], [6.811, 2.289, 22.549], [8.799, 5.243, 18.678], [1.556, 2.236, 24.492], [6.819, 6.073, 18.83], [3.312, 3.532, 24.131], [1.627, 6.244, 20.65], [6.813, 3.539, 24.135], [8.228, 2.603, 14.245], [5.066, 9.93, 24.552], [10.246, 2.493, 20.414], [10.31, 7.532, 22.534], [3.233, 7.753, 20.368], [6.045, 4.717, 13.406], [0.324, 1.64, 18.73], [4.934, 5.222, 19.041], [3.423, 0.969, 16.338], [6.816, 10.259, 22.738], [8.569, 9.937, 24.549], [6.995, 7.544, 20.444], [3.316, 5.003, 22.74], [0.546, 4.684, 14.982], [5.148, 0.202, 19.075], [10.312, 10.258, 22.728], [1.699, 7.603, 14.955], [3.311, 2.282, 22.544], [7.307, 6.752, 14.91], [5.066, 0.873, 23.029], [10.316, 8.786, 24.118], [1.564, 0.87, 23.017], [10.304, 2.286, 22.538], [1.622, 1.14, 20.9], [5.009, 6.533, 20.88], [0.052, 9.279, 18.551], [8.564, 2.244, 24.501], [5.066, 6.121, 23.028], [3.455, 1.493, 18.8], [3.317, 8.784, 24.122], [6.826, 7.537, 22.543], [3.319, 7.53, 22.539], [3.318, 10.255, 22.731], [5.06, 4.682, 24.56], [8.613, 6.292, 20.852], [4.892, 10.286, 17.072], [1.565, 7.489, 24.487], [5.039, 1.153, 20.933], [10.113, 7.953, 20.214], [6.967, 2.399, 20.435], [8.575, 7.493, 24.5], [6.815, 5.01, 22.746], [3.461, 9.51, 19.523], [8.564, 0.877, 23.023], [1.565, 6.116, 23.021], [3.382, 2.577, 20.471], [5.059, 2.239, 24.505], [2.027, 10.339, 17.231], [5.071, 7.49, 24.498], [8.565, 4.687, 24.556], [10.314, 5.004, 22.735], [5.241, 3.655, 20.314], [6.821, 8.787, 24.128], [10.311, 3.533, 24.127], [1.567, 9.93, 24.542], [7.376, 8.33, 16.91], [2.385, 4.202, 12.918], [0.349, 9.184, 16.367], [4.947, 4.36, 17.249], [0.339, 2.868, 16.885], [3.598, 9.206, 13.431], [3.442, 6.762, 13.064], [2.87, 0.149, 14.747], [1.892, 5.869, 14.1], [5.461, 6.437, 13.889], [5.904, 8.842, 19.337], [6.143, 2.182, 13.339], [6.652, 1.448, 18.804], [4.78, 2.51, 15.273], [9.956, 6.77, 18.654], [8.421, 8.876, 20.488], [8.773, 4.932, 14.811], [3.781, 5.113, 15.112], [3.835, 6.896, 18.591], [10.354, 1.041, 15.776], [5.332, 8.143, 17.259], [4.789, 7.82, 15.092], [8.936, 9.325, 15.043]]}, "structure_after_r2SCAN": {"cell_angstrom": [10.5, 10.5, 30.0], "elements": "Si O Si O O O O O O Si O O O O Si Si O Si O Si O O O O Si O Si Si O O Si O O Si Si Si O O O Si O Si O O O Si Si Si Si O O O O O O O O O O O Si Si O O Si O O Si O O O O O O O Hf Hf O O Hf O O O Hf O O Hf O Hf O O Hf O Hf O O Hf Hf O O Hf O O Hf O O O O Hf Hf Hf O O O O O Hf O Hf O O O O O O O O Hf Hf O O O Hf Hf Hf O O O O O O Hf Hf O O O Ho O Ho Ho O O U U O Ho O O O O Ho O O O Ho O O", "tags": "00010100001101010001111001111001111101100101001000011001000111011110001111212111112121212121211111221211212122221112212222211211122122121222122211111111111111111111111", "positions_angstrom": [[9.522, 5.212, 6.663], [1.116, 10.161, 7.873], [8.882, 2.516, 6.656], [10.497, 0.594, 12.53], [2.77, 6.05, 5.83], [5.279, -0.019, 12.582], [8.828, 3.955, 5.879], [6.67, 3.954, 9.229], [2.35, 8.626, 5.948], [1.227, 9.735, 6.284], [9.85, 6.645, 15.684], [8.677, 5.644, 12.785], [7.623, 1.512, 6.389], [4.132, 8.334, 10.242], [9.323, 7.994, 6.602], [3.458, 4.429, 9.366], [2.025, 3.406, 5.568], [4.542, 7.228, 9.113], [2.175, 1.933, 7.619], [10.338, 1.545, 11.232], [8.807, 1.319, 10.698], [0.699, 1.53, 9.861], [0.294, 2.989, 11.83], [5.944, 7.46, 8.295], [6.15, 8.318, 6.915], [6.243, 8.065, 12.661], [8.646, 7.695, 15.563], [10.356, 8.109, 9.63], [2.798, 0.069, 9.618], [8.635, 5.38, 8.03], [1.447, 2.0, 6.161], [7.203, 9.68, 10.776], [6.222, 2.276, 11.211], [2.222, 4.626, 19.699], [9.482, 5.691, 11.423], [1.398, 4.124, 11.61], [1.71, 0.561, 5.44], [4.262, 3.094, 9.694], [3.656, 4.196, 19.083], [3.375, 7.465, 6.399], [9.518, 6.581, 5.82], [4.415, 3.659, 15.876], [7.717, 8.217, 6.495], [4.358, 5.742, 9.745], [3.365, 7.484, 8.024], [2.111, 4.739, 6.544], [2.656, 9.115, 10.369], [8.258, 4.146, 9.006], [6.875, 0.624, 7.555], [3.033, 4.495, 7.84], [9.944, 7.774, 8.109], [0.941, 4.184, 18.804], [0.585, 5.508, 11.955], [5.924, 9.937, 7.007], [8.842, 2.826, 8.254], [9.783, 9.542, 10.105], [4.935, 7.755, 5.943], [0.576, 4.932, 7.042], [10.242, 9.147, 5.914], [1.457, 8.134, 9.806], [8.425, 10.393, 9.987], [5.816, 2.648, 9.726], [5.98, 1.523, 8.547], [9.581, 7.06, 10.592], [6.617, 9.63, 12.286], [9.023, 4.493, 10.406], [7.624, -0.044, 13.273], [1.67, 0.915, 8.771], [10.326, 1.927, 6.284], [8.086, 10.448, 8.4], [2.061, 4.296, 10.179], [2.351, 9.298, 11.916], [3.045, 2.87, 16.384], [2.157, 3.465, 20.83], [2.234, 4.52, 24.32], [9.386, 0.583, 14.136], [9.24, 5.965, 22.79], [9.507, 3.975, 16.839], [9.306, 1.132, 20.711], [2.195, 10.248, 19.035], [9.135, 3.49, 19.753], [2.107, 8.62, 20.409], [7.483, 2.129, 22.314], [9.448, 5.124, 18.485], [2.228, 2.076, 24.257], [7.463, 5.892, 18.605], [3.983, 3.372, 23.896], [2.309, 6.082, 20.418], [7.484, 3.379, 23.9], [8.483, 2.387, 14.172], [5.738, 9.77, 24.316], [10.874, 2.378, 20.208], [10.981, 7.372, 22.299], [3.892, 7.598, 20.127], [6.276, 4.506, 13.479], [0.926, 1.497, 18.545], [5.591, 5.04, 18.812], [3.922, 0.842, 16.188], [7.488, 10.099, 22.503], [9.24, 9.777, 24.314], [7.626, 7.382, 20.207], [3.988, 4.843, 22.504], [0.86, 4.542, 14.863], [5.775, 0.054, 18.832], [10.984, 10.098, 22.493], [2.001, 7.524, 14.897], [3.982, 2.122, 22.309], [7.488, 6.553, 14.962], [5.738, 0.713, 22.794], [10.988, 8.626, 23.882], [2.235, 0.71, 22.782], [10.976, 2.126, 22.303], [2.316, 0.99, 20.673], [5.662, 6.336, 20.644], [0.591, 9.182, 18.432], [9.236, 2.084, 24.266], [5.738, 5.961, 22.793], [4.084, 1.328, 18.562], [3.989, 8.624, 23.887], [7.498, 7.377, 22.308], [3.991, 7.37, 22.304], [3.99, 10.095, 22.496], [5.732, 4.522, 24.324], [9.282, 6.13, 20.596], [5.433, 10.149, 16.825], [2.237, 7.329, 24.252], [5.688, 0.969, 20.687], [10.752, 7.798, 20.019], [7.625, 2.211, 20.189], [9.247, 7.333, 24.265], [7.487, 4.849, 22.511], [4.053, 9.295, 19.12], [9.235, 0.717, 22.788], [2.237, 5.956, 22.786], [4.02, 2.411, 20.244], [5.73, 2.079, 24.27], [2.469, 10.248, 17.023], [5.743, 7.33, 24.263], [9.237, 4.527, 24.321], [10.986, 4.843, 22.5], [5.904, 3.464, 20.052], [7.493, 8.627, 23.892], [10.983, 3.373, 23.892], [2.238, 9.77, 24.307], [7.862, 8.213, 16.848], [2.518, 4.151, 12.79], [0.742, 9.156, 16.278], [5.453, 4.242, 16.982], [0.787, 2.644, 16.707], [3.807, 9.051, 13.323], [3.667, 6.63, 12.98], [3.28, 0.074, 14.607], [2.128, 5.788, 14.02], [5.746, 6.269, 13.796], [6.45, 8.674, 19.191], [6.416, 1.982, 13.263], [7.305, 1.255, 18.552], [5.124, 2.395, 15.102], [10.64, 6.641, 18.419], [9.046, 8.704, 20.286], [9.027, 4.712, 14.752], [4.023, 4.994, 14.992], [4.46, 6.699, 18.371], [10.666, 0.803, 15.681], [5.789, 8.017, 17.081], [5.049, 7.651, 14.988], [9.333, 9.04, 14.882]]}, "notes_on_the_results": {"known_limit": "Where our DFT code holds a lanthanide's 4f shell in the core, it uses pslibrary's PAW files with an added f projector. That projector was set by agreement with VASP, so a repeat in VASP isn't wholly independent. "}, "run_times": ["melt and quench of 2 cells with the learned potential PET-MAD, 64 runs (167 atoms): 2,405 to 5,706 s each on 4 vCPUs (AMD EPYC, Intel Xeon).", "r²SCAN relaxation in our DFT code, 128 runs (167 atoms): 357 to 2,439 s each on 16 vCPUs (AMD EPYC, Intel Xeon).", "HSE06 single point in our DFT code, 4 runs (167 atoms): 671 to 1,507 s each on 16 vCPUs (AMD EPYC, Intel Xeon)."]}